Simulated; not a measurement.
{"formula": "KCrSnS4", "space_group": "Pm", "property": "lattice thermal conductivity", "of": {"temperature_K": 600}, "method": {"name": "the phonons' Boltzmann equation with three-phonon, four-phonon and isotope scattering but none by spins, and wave-like tunnelling between branches, on forces from r²SCAN", "program": "The DFT code, phono3py 4.13 and FourPhonon 1.3, with our own scripts for the force constants", "known_error": "In our test of r²SCAN near 300 K on 7 crystals with such strongly damped phonons, it was typically a factor of 1.4 from the measured value, and mostly too low. None of those was a metal or a magnet, or held hydrogen."}, "notes": ["The crystal is taken as perfectly ordered, and any mixing of its elements on one kind of site, as in a solid solution, would usually lower the conductivity, and greatly if their masses differ widely.", "The conductivity is a mean over directions, for the perfect lattice as it is at 0 K, whether or not that survives to this temperature.", "The force constants were fitted to the forces in 50 randomly displaced supercells, with Born charges found by perturbation theory with PBEsol+U, on the crystal as relaxed in that, with a U of 2.8 eV on Cr.", "The strongest bonds set the cubic forces' share, which says little of a loosely held atom.", "The carriers' medians are weighted by the heat that each mode carries, and that of the free path needn't be the product of the other two. These medians follow whichever modes still carry the heat, so more scattering can raise them.", "The carriers' speed along a direction is only its part that way, and the figures that name no direction are of the mean.", "Branches are counted from the lowest at each wavevector.", "The phonons' mesh has 1,683 wavevectors, and a listed mode's share of the heat is that of all its equivalent wavevectors together. The modes nearest Γ also stand for the longer waves that the mesh misses, so their shares, and those of the lowest frequencies, depend on the mesh. The four-phonon rates are sampled at random, so the lifetime and share of a mode that is scattered mostly that way can be far off.", "Tunnelling between branches is in the conductivity, and is left out of the shares of the heat and of the medians.", "An element's sites are numbered in the order in which the structure lists them.", "The heat capacity and the diffusivity too are the vibrations' alone.", "Wavevectors q are in the reciprocal axes of the conventional cell.", "The values leave out spin–orbit coupling.", "The remaining notes are on the crystal's structure and ground state.", "r²SCAN can choose the wrong magnetic order, or give one to a crystal that really has none."], "caution": "Some of these results are doubtful; see the notes after them.", "values": {"conductivity_W_per_m_K": 1.7, "conductivity_by_axis_W_per_m_K": {"a": 2.0, "b": 2.5, "c": 0.61}, "principal_conductivities_W_per_m_K": [0.49, 2.0, 2.5], "isotopically_pure_conductivity_W_per_m_K": 1.7, "conductivity_in_100_nm_grains_W_per_m_K": 1.3, "conductivity_by_axis_within_one_100_nm_grain_W_per_m_K": {"a": 1.5, "b": 2.1, "c": 0.48}, "frequency_below_which_heat_is_carried_in_100_nm_grains_cm-1": {"50%": 65, "90%": 202}, "percent_of_heat_by_the_lowest_three_branches_in_100_nm_grains": 60, "lattice_thermal_diffusivity_mm2_per_s": 1.0, "isochoric_heat_capacity_MJ_per_m3_K": 1.64, "heat_carriers": {"median_free_path_nm": 13, "median_speed_km_per_s": 3.0, "median_lifetime_ps": 4.3, "percent_of_heat_capacity_that_carries_half_the_heat": 0.87}, "heat_carriers_along_the_best_direction": {"median_speed_km_per_s": 2.4, "median_lifetime_ps": 2.5, "percent_of_heat_capacity_that_carries_half_the_heat": 1.0}, "heat_carriers_along_the_worst_direction": {"median_speed_km_per_s": 1.7, "median_lifetime_ps": 7.2, "percent_of_heat_capacity_that_carries_half_the_heat": 0.17}, "frequency_below_which_heat_is_carried_cm-1": {"50%": 46, "90%": 177}, "percent_of_heat_by_frequency_cm-1": {"0 to 50": 53, "50 to 100": 22, "100 to 150": 12, "150 to 200": 5, "200 to 250": 3, "250 to 300": 3, "over 300": 2}, "percent_of_heat_by_branch": {"1": 14, "2": 25, "3": 31, "4": 9, "5": 3, "6": 3, "7 to 21": 15}, "modes_that_carry_the_most_heat": [{"branch": 3, "at": "q = (1/11, 0, 0)", "equivalent_wavevectors": 2, "frequency_cm-1": 28, "speed_km_per_s": 5.7, "lifetime_ps": 38, "percent_of_heat": 4.2}, {"branch": 3, "at": "q = (0, 1/17, 0)", "equivalent_wavevectors": 2, "frequency_cm-1": 31, "speed_km_per_s": 5.7, "lifetime_ps": 32, "percent_of_heat": 4.0}, {"branch": 3, "at": "q = (1/11, 1/17, 0)", "equivalent_wavevectors": 4, "frequency_cm-1": 41, "speed_km_per_s": 5.4, "lifetime_ps": 16, "percent_of_heat": 2.8}, {"branch": 2, "at": "q = (1/11, 0, 0)", "equivalent_wavevectors": 2, "frequency_cm-1": 17, "speed_km_per_s": 3.4, "lifetime_ps": 71, "percent_of_heat": 2.8}, {"branch": 3, "at": "q = (1/11, 0, −1/9)", "equivalent_wavevectors": 2, "frequency_cm-1": 29, "speed_km_per_s": 5.5, "lifetime_ps": 21, "percent_of_heat": 2.1}, {"branch": 2, "at": "q = (1/11, 1/17, 0)", "equivalent_wavevectors": 4, "frequency_cm-1": 25, "speed_km_per_s": 3.4, "lifetime_ps": 26, "percent_of_heat": 1.8}, {"branch": 3, "at": "q = (0, 1/17, 1/9)", "equivalent_wavevectors": 4, "frequency_cm-1": 34, "speed_km_per_s": 5.3, "lifetime_ps": 10, "percent_of_heat": 1.8}, {"branch": 2, "at": "q = (0, 1/17, 0)", "equivalent_wavevectors": 2, "frequency_cm-1": 18, "speed_km_per_s": 3.4, "lifetime_ps": 36, "percent_of_heat": 1.6}], "heat_capacity_weighted_anharmonic_linewidth_percent_of_frequency": 5.1, "cubic_forces_at_classical_thermal_displacements_percent_of_harmonic": 24, "four_phonon_percent_of_heat_carrying_phonons_scattering": 18, "tunnelling_percent_of_conductivity": 12}, "structure": {"cell": {"a": 6.221, "b": 3.659, "c": 7.88, "beta": 105.92}, "sites": [["K", "1a", 0, 0, 0], ["Cr", "1a", 0.14, 0, 0.5072], ["Sn", "1b", 0.64, 0.5, 0.5019], ["S", "1a", 0.5266, 0, 0.6893], ["S", "1a", 0.7568, 0, 0.3177], ["S", "1b", 0.0482, 0.5, 0.682], ["S", "1b", 0.2303, 0.5, 0.3305]], "relaxed_in": "r²SCAN", "starting_structure": "a calculated one from the Materials Project"}, "ground_state": {"method": "r²SCAN", "program": "dft", "energy_above_hull_meV_per_atom": 17, "magnetic_order": "antiferromagnetic"}, "notes_on_the_results": {"notes": ["The direction of the lowest principal value lies along the normal to a and b.", "The forces are those of the antiferromagnetic state that was calculated, at 0 K. Its spins then have less symmetry than the crystal, so the fit averages the force constants over their domains, and misses the harmonic forces by 0.5%. Heat that the spins carry is left out, and so is their scattering of phonons. That scattering would lower the lattice's part, above all where the spins are disordered. In our test at 300 K, MnF₂, MnO and MnTe, and NiO and Fe₂O₃ with a U, came out at 0.7 to 1.4 times their measured conductivities, but Cr₂O₃ at 3.4 times.", "The conductivity would be 22% higher without four-phonon scattering, and unchanged in the relaxation-time approximation.", "Our own correction for the longest sound waves, which phono3py's mesh samples poorly, gives 11% of the conductivity.", "The grains' walls are taken to scatter every phonon. The conductivity in grains includes 0.20 W/(m K) of tunnelling, which was calculated again with the walls' scattering added to the modes' widths. The values by axis within one grain include tunnelling.", "Tunnelling isn't calculated again for the mean values without four-phonon scattering and with one isotope of each element, but is held at 0.20 W/(m K).", "By the fitted force constants, the lowest optical mode at Γ is 74 cm⁻¹, moving the atoms mostly along a, with 88% of its kinetic energy on K; and the lowest mode of the waves that double the cell, at q = (0, 0, 1/2), is 25 cm⁻¹, moving the atoms mostly along a, with 42% of its kinetic energy on S (11% on S4 and 11% on S2), 41% on Sn and 17% on Cr. Under 40 cm⁻¹ the fit can be off by tens of cm⁻¹, and can hide a weak instability. A mode can be low because its atoms are heavy, so these shares needn't show which atom is held most loosely.", "At 600 K its phonons are strongly damped. Heat then also shifts their frequencies, which is left out, and can change the value by a third or more.", "A separate calculation of its harmonic spectrum, by frozen waves, found no imaginary mode at its own wavevectors.", "The remaining notes are on the crystal's structure and ground state.", "The crystal lies 17 meV per atom above another structure of this formula, one from our own calculations in space group P2_1/m.", "Without a U, the gap in r²SCAN of a compound with moments on an open d shell can be several times too narrow."]}, "run_times": {"this_property": ["Drawing of randomly displaced supercells: 2 s on 4 vCPUs (AMD EPYC).", "r²SCAN single point, 54 runs (spin-polarised): from 20 s (84 atoms, 4 k-points) to 3.4 min (140 atoms, 2×2×2 k-mesh) on 16 vCPUs, summing to 74 min.", "PBEsol+U single point (28 atoms, 20 k-points, spin-polarised): 67 s on 4 vCPUs (Intel Xeon).", "PBEsol+U single point (28 atoms, 60 k-points, spin-polarised): 56 s on 16 vCPUs (Intel Xeon).", "PBEsol+U relaxation (28 atoms, 20 k-points, spin-polarised, 5 steps): 19 s on 16 vCPUs (Intel Xeon).", "PBEsol+U single point with band energies, 2 runs (28 atoms, 60 k-points, spin-polarised): 61 s (bands at 20 k-points) and 84 s (bands at 50 k-points) on 16 vCPUs (Intel Xeon).", "PBEsol+U DFPT permittivity and Born charges with their ground state (28 atoms, 24 k-points, 32-point k-mesh for the density and further k-points of its own for the field's response, spin-polarised): 2.7 min on 16 vCPUs (AMD EPYC).", "phono3py and FourPhonon, phonon Boltzmann transport with three-phonon scattering and randomly sampled four-phonon processes, after a fit of force constants to given forces (7 atoms, 1,683 three-phonon q-points): 5.3 min on 16 vCPUs (Intel Xeon).", "Together these used 23 vCPU-hours."]}}